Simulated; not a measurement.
{"formula": "ZnUF6", "space_group": "C2/m", "property": "band gap", "method": {"name": "HSE06, without phonons or spin–orbit coupling", "program": "dft", "known_error": "We have no test on such magnets, and in our tests on four magnetic dioxides of actinides HSE06 missed the measured gap by 0.3 eV on average."}, "notes": ["Spin–orbit coupling, which is left out, splits a partly filled f shell, and may change this gap markedly.", "Coordinates of k are in the reciprocal axes of the conventional cell.", "The remaining notes are on the crystal's structure and ground state.", "The ground state's moments on uranium are the spins alone, without the orbital moments that spin–orbit coupling brings. The real moments on uranium, and their order, may be quite different, or they may vanish.", "An order of f orbitals can distort a crystal far more here than it really does.", "r²SCAN+U can choose the wrong magnetic order, or give one to a crystal that really has none."], "caution": "Some of these results are doubtful; see the notes after them.", "values": {"band_gap_eV": 3.56, "gap_type": "direct", "valence_top_at": "zone-boundary point k = (1, 0, −0.5)", "conduction_bottom_at": "zone-boundary point k = (1, 0, −0.5)", "least_direct_gap_eV": 3.56, "band_gap_with_spin_orbit_eV": null, "sizes_of_the_largest_moments_within_atomic_spheres_μB": {"U": 1.67}}, "structure": {"cell": {"a": 9.845, "b": 5.903, "c": 5.759, "beta": 124.2}, "sites": [["Zn", "2a", 0, 0, 0], ["U", "2d", 0, 0.5, 0.5], ["F", "4i", 0.237, 0, 0.3308], ["F", "8j", 0.0505, 0.2417, 0.8115]], "relaxed_in": "r²SCAN+U (U = 1 eV on uranium)", "starting_structure": "a calculated one from the Alexandria database"}, "ground_state": {"method": "r²SCAN+U", "program": "dft", "energy_above_hull_meV_per_atom": 63, "band_gap_eV": 2.06, "band_gap_with_spin_orbit_eV": 1.86, "magnetic_order": "ferromagnetic", "kind_of_order_is_decided_in_this_method": false}, "notes_on_the_results": {"notes": ["Both edges belong to the majority spin.", "HSE06's state is the lower of two that were found with the d or f orbitals filled differently, by 3 meV per atom.", "HSE06 with spin–orbit coupling isn't set up here for magnets. The change that the coupling makes in r²SCAN+U would leave a gap of 3.36 eV, but what it does to this partly filled shell there needn't hold in HSE06.", "The remaining notes are on the crystal's structure and ground state.", "The crystal's relaxation moved far from the starting structure.", "The crystal's relaxation began in space group Fm-3m with 8 atoms in the primitive cell, and didn't keep that symmetry.", "The magnetic order is undecided, since the lowest states are too close to rank with confidence.", "The gap depends on the order: in r²SCAN+U and on the same k-points, another state, with opposed spins and no net moment, has a gap that is 0.07 eV wider."]}, "run_times": {"this_property": ["HSE06 single point with band energies, 2 runs (8 atoms, 48 k-points, bands at 4 k-points, spin-polarised): 2.0 to 2.5 min each on 16 vCPUs (Intel Xeon).", "PBEsol+U single point, 2 runs (8 atoms, 3×3×3 k-mesh, spin-polarised): 8 to 66 s each on 4 vCPUs (Intel Xeon).", "PBEsol+U search for the lowest filling of the orbitals (8 atoms, 3×3×3 k-mesh, spin-polarised, light settings): 88 s on 4 vCPUs (Intel Xeon).", "Together these used 82 vCPU-minutes."]}}